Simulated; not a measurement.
{"formula": "CaNiAl", "space_group": "Pbcm", "property": "orbital make-up of the electronic states", "method": {"name": "r²SCAN, with Löwdin's projections of the states", "program": "our DFT code", "known_error": "In our tests on 61 crystals, our DFT code and VASP agreed within 0.05 eV on a centre and 1 point on a share nine times in ten, but another choice of orbitals often changes a share by 10 to 60% of itself, and typically moves a centre by 0.1 eV, or by 0.3 for an early metal's d and 0.7 for a metal's p."}, "notes": ["Our DFT code projects the states on free atoms' orbitals, made orthogonal by Löwdin's method, and our own script averages over energy, so counts and shares are approximate.", "A shell's centre is the mean energy of the middle 80% of its filled states, over all its element's atoms, and its marks are the means around their 10% and 90% points. Its count includes its share of the bonds, so a formally empty shell has one too.", "Energies are from the Fermi level, and states are counted down to −12 eV, or −17 for Al 3p. A shell may have gaps between its marks, so its centre is a mean and needn't be a level. Weight in a distant band can pull a mark far out, and the centre too.", "Densities of states are of both spins, and are converged to about 5%, except beside narrow peaks and in dips. Those at the Fermi level are averaged over about 0.1 eV, so beside a steep edge they take in its tail.", "The rest of the states lies in shells that aren't named, such as most elements' outer s, or in no orbital, as between the atoms. Most metals' empty p shells aren't projected on, so their neighbours' counts and shares take in part of that weight.", "The empty d shell of Ca is projected on for the shares, and not for the counts.", "The d shell of Ca is wide enough to take in part of the neighbours' states, so its weight at the Fermi level can be too high."], "caution": "The crystal's structure or ground state is in some doubt; see the notes after the results.", "values": {"filled_shells": {"Ni 3d": {"electrons_per_atom": 9.0, "centre_eV": -1.81, "lower_mark_eV": -2.8, "upper_mark_eV": -1.0}, "Al 3p": {"electrons_per_atom": 2.8, "centre_eV": -2.8, "lower_mark_eV": -5.8, "upper_mark_eV": -0.5}}, "states_at_the_fermi_level_per_eV_per_atom": 0.43, "mean_states_per_eV_per_atom_in_ranges_from_the_fermi_level": {"−1.5 to 0 eV": 0.9, "−0.3 to 0 eV": 0.42, "0 to 0.3 eV": 0.45, "0 to 1.5 eV": 0.57}, "shares_at_the_fermi_level_percent": {"Al 3p": 28, "Ca 3d": 26, "Ni 3d": 23, "the rest": 23}, "states_at_the_fermi_level_per_eV_per_atom_of_its_element": {"Ca 3d": 0.34, "Ni 3d": 0.3, "Al 3p": 0.37}}, "structure": {"cell": {"a": 5.616, "b": 7.543, "c": 5.398}, "sites": [["Ca", "4d", 0.1356, 0.0979, 0.25], ["Ni", "4d", 0.3881, 0.4804, 0.25], ["Al", "4c", 0.6003, 0.25, 0]], "relaxed_in": "r²SCAN", "starting_structure": "a calculated one from the Alexandria database"}, "ground_state": {"method": "r²SCAN", "program": "our DFT code", "energy_above_hull_meV_per_atom": 66, "magnetic_order": "none"}, "notes_on_the_results": {"notes": ["Within 1.5 eV of the Fermi level the density of states, per eV and atom and averaged over about 0.1 eV, is highest (2.09) at −1.40 eV. It stays above half of that from −2.78 to −1.02 eV, which reaches beyond those 1.5 eV. Within 1.5 eV of the Fermi level it is lowest (0.39) at the upper end of that range.", "The remaining notes are on the crystal's structure and ground state.", "Learned potentials relaxed some other structures of this formula and put them higher, and DFT didn't calculate them, so one may still be lower."]}, "run_times": {"this_property": ["Our DFT code, r²SCAN single point with density of states, 2 runs (12 atoms, 245 k-points, 1,296-point k-mesh for the density of states): 26 to 30 s each on 16 vCPUs (AMD EPYC).", "Of these, the runs added for the analysis of the shells (methods run: r²SCAN) used 6.9 vCPU-minutes.", "Of these, the runs added for the analysis of the Fermi level (methods run: r²SCAN) used 8.0 vCPU-minutes.", "A calculation may also rest on runs that weren't added for it."]}}